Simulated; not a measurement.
{"formula": "Co4AuAl5", "space_group": "P4/mmm", "property": "Bader charges", "method": {"name": "r²SCAN, with Bader's analysis of the density", "program": "our DFT code", "known_error": "In our tests on over 100 crystals, our DFT code's and VASP's mean charges of an element differed by 0.01 e in the median, and by about 0.3 e at most, in perchlorates, where our DFT code's match a calculation with all the electrons."}, "notes": ["Sites are numbered by element in the order of the structure's list, and are given only where an element's atoms differ by 0.05 e or more.", "A Bader charge is not an oxidation state: in a salt it's usually smaller, and in an alloy it also counts how the atoms share the space.", "Our own script averages the atoms' charges, and gives any maximum of the density on a bond between two like atoms of a non-metal or metalloid to those atoms.", "Electrons between the atoms, as in an electride, count as an atom's unless the density has a maximum there.", "The values leave out spin–orbit coupling.", "The remaining notes are on the crystal's structure and ground state.", "r²SCAN puts the magnetic metals Cr, Fe and Co too low in energy beside many of their compounds, so one that has been made can seem unstable, most of all where that element is among its competing phases.", "r²SCAN can give a metal moments that are too large, or that the real one lacks, and can choose the wrong order."], "caution": "The crystal's structure or ground state is in some doubt; see the notes after the results.", "values": {"mean_charges_e": {"Co": -2.09, "Au": -1.34, "Al": 1.94}, "charges_of_unlike_sites_e": {"Co1": -2.16, "Co2": -2.03, "Al1": 2.0, "Al2": 1.88, "Al3": 1.98}, "mean_basin_volumes_Å3": {"Co": 18.4, "Au": 22.3, "Al": 5.5}}, "structure": {"cell": {"a": 2.851, "c": 15.186}, "sites": [["Co", "2g", 0, 0, 0.2186], ["Co", "2g", 0, 0, 0.407], ["Au", "1a", 0, 0, 0], ["Al", "1d", 0.5, 0.5, 0.5], ["Al", "2h", 0.5, 0.5, 0.1281], ["Al", "2h", 0.5, 0.5, 0.3142]], "relaxed_in": "r²SCAN", "starting_structure": "a calculated one from the Alexandria database"}, "ground_state": {"method": "r²SCAN", "program": "our DFT code", "energy_above_hull_meV_per_atom": 36, "magnetic_order": "antiferromagnetic"}, "notes_on_the_results": {"notes": ["The remaining notes are on the crystal's structure and ground state.", "In its magnetic order, a distortion strains the crystal by up to 1.0%, which is averaged out in the structure that is given."]}, "run_times": {"this_property": ["Our DFT code, r²SCAN single point with Bader charges (20 atoms, 360 k-points, spin-polarised): 1.9 min on 16 vCPUs (AMD EPYC)."]}}